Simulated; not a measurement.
{"formula": "Ni2HfGe", "space_group": "Cmcm", "property": "Bader charges", "method": {"name": "r²SCAN, with Bader's analysis of the density", "program": "our DFT code", "known_error": "In our tests on over 100 crystals, our DFT code's and VASP's mean charges of an element differed by 0.01 e in the median, and by about 0.3 e at most, in perchlorates, where our DFT code's match a calculation with all the electrons."}, "notes": ["A Bader charge is not an oxidation state: in a salt it's usually smaller, and in an alloy it also counts how the atoms share the space.", "Our own script averages the atoms' charges, and gives any maximum of the density on a bond between two like atoms of a non-metal or metalloid to those atoms.", "Electrons between the atoms, as in an electride, count as an atom's unless the density has a maximum there.", "The values leave out spin–orbit coupling."], "structure": {"cell": {"a": 3.625, "b": 9.54, "c": 6.476}, "sites": [["Ni", "8f", 0, 0.1292, 0.0551], ["Hf", "4c", 0, 0.4434, 0.25], ["Ge", "4c", 0, 0.7272, 0.25]], "relaxed_in": "r²SCAN", "starting_structure": "a calculated one from the Alexandria database"}, "values": {"mean_charges_e": {"Ni": -0.58, "Hf": 1.7, "Ge": -0.53}, "mean_basin_volumes_Å3": {"Ni": 13.7, "Hf": 13.2, "Ge": 15.4}}, "ground_state": {"method": "r²SCAN", "program": "our DFT code", "energy_above_hull_meV_per_atom": 69, "magnetic_order": "none"}, "run_times": {"this_property": ["Our DFT code, r²SCAN single point with Bader charges (8 atoms, 800 k-points): 45 s on 4 vCPUs (AMD EPYC)."]}}